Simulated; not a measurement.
{"property": "capture of carriers at a defect's level", "host": "Hf₀.₅Zr₀.₅O₂ in hafnia's polar orthorhombic form, with Hf and Zr in alternate (001) planes", "formula": "HfZrO4", "space_group": "Pc", "defect": "Al on a site of Hf next to Ti on a site of Hf", "symbol": "Al_Hf–Ti_Hf", "level": "(-1/-2)", "series": ["Capture at the levels of Al_Hf–Ti_Hf in Hf₀.₅Zr₀.₅O₂ in hafnia's polar orthorhombic form, with Hf and Zr in alternate (001) planes", "Capture at the (-1/-2) level of Al_Hf in Hf₀.₅Zr₀.₅O₂ in hafnia's polar orthorhombic form, with Hf and Zr in alternate (001) planes, alone and with a neighbouring defect", "Capture at the (-1/-2) level of Ti_Hf in Hf₀.₅Zr₀.₅O₂ in hafnia's polar orthorhombic form, with Hf and Zr in alternate (001) planes, alone and with a neighbouring defect"], "method": "Every value is calculated by DFT, and not measured, in our plane-wave PAW DFT code. Each is under its method's name: the screened hybrid HSE06; DD-r²SCAN, which is r²SCAN with a share of 1/ε∞ = 0.205 of unscreened exact exchange; the middle-range hybrid HISS; or plain r²SCAN, whose gap is too narrow. The cell has 144 sites, on r²SCAN's lattice, with one mean-value k-point and smooth cutoffs centred on 510 eV (HSE06 and HISS) and 540 eV (DD-r²SCAN and r²SCAN). Each charge's start came from a search of many sites, shapes and spins in r²SCAN and HSE06, on an earlier build. HSE06 relaxed those starts. To find two states that a downhill path joins, one charge's structure is then given the other charge and relaxed. Each method relaxed both states at those spins, and followed each along the line through the minima, with closed shells kept unpolarised. Lower electronic states were searched for at both minima's structures, and not at the other points. The points take a looser SCF tolerance than the default, which moved a test's energy by under 0.2 meV. Where the carrier leaves its orbital on the defect, the difference of the two curves is extended as a straight line. Levels have Kumagai and Oba's correction (Phys. Rev. B 89, 195205), and count from that method's own band edges. The ions beyond the cell are added, as a second vibration that a point charge displaces, to the relaxation energies, Huang–Rhys factors, light, barriers and cross-sections. Cross-sections follow Alkauskas, Yan and Van de Walle (Phys. Rev. B 90, 075202), on each method's anharmonic curves. All take HSE06's electron–phonon coupling with the bands within 26 meV of the edge, uncorrected for the cell's charge, and a point charge's Sommerfeld factor at HSE06's harmonic mean mass. That analysis is by our own code. There is no spin–orbit coupling, dispersion term, vibrational entropy or narrowing of the gap by vibrations.", "lab_check": {"result": "This kind missed most of the marks that were set before it was compared with measurements. Only its levels passed. The figures are HSE06's, mostly for Si, Ge and GaN, and no gate oxide or silicon nitride was checked.", "levels": "Passed in HSE06 and DD-r²SCAN, and missed in the other two. 55 of 57 were found, and missed by 0.13 eV on average (10% of the gap), and by up to 0.67. DD-r²SCAN's missed by 0.13, HISS's by 0.18 and r²SCAN's by 0.28. Differences within a host missed by 0.14 eV, which is 90% of their mean size, though those over 0.2 eV had the right sign in 93% of pairs. The only three in oxides (Ga₂O₃ and ZnO) were all about 0.4 eV too shallow (34 to 71% of their depth). HSE06's gaps of GaN and AlN are 8% too narrow, and the other hybrids' 5 to 16% too wide. Oxides' gaps may be further off.", "relaxation_energies": "Missed. 20 were too large by 0.17 eV on average (53% of the measured mean), as an offset and not a factor, and the other hybrids' were larger still. In GaN about 0.07 eV of that comes from how the measured ones are defined. Changes within a host were good to 28%, and those over 0.1 eV had the right sign in 96% of pairs. Ten phonon energies were 37% too low, largely as they leave out the ions beyond the cell.", "light": "Missed. All 16 energies were too low, by 0.45 eV on average (17%; DD-r²SCAN's missed by 12% and HISS's by 11%) and by up to 1.3 in ZnO, though changes over 0.2 eV within a host all had the right sign. Ten widths in GaN were within 11% on average, but their order was unreliable.", "cross_sections": "Missed badly. 30 of 44 got a value. The 16 that release under three times their relaxation energy were off by a median factor of 10, and by up to 10⁵. The other 14 were off by a median factor of about 6,000, and by up to 10¹⁰ or more, nearly all too low, as were all 7 at attractive centres.", "barriers": "Missed. The cross-sections' own had a value for only 11, which missed by 0.02 eV on average, or as much as their size. Of the 16 classical barriers on the curves, 8 were under 0.1 eV, and the rest were 0.12 to 2.3 eV. So a high barrier or a small cross-section here doesn't show that the real capture is slow."}, "known_error": "A random sample, of 69 levels of 25 defects, was repeated in HSE06 in a cell about twice as large, at one k-point. In gaps over 2 eV the levels moved by 0.3% of the gap on average, the relaxation energies by 1.5% of their mean and the barriers by 5% of theirs. In narrower gaps those were 1.3%, 7% and 27%, the last mostly in a few cases. Cross-sections typically moved under twofold, but at worst by over 10⁵ (in Ge). By the later, fuller set of those repeats, about one in nine distances between the minima, and one in seven Huang–Rhys factors, moved by 10% or more. Searching 26 crossings in all coordinates changed their barriers by about 20% of their mean, and lowered 5 by over 0.1 eV. In a small cell, VASP's HSE06 repeated 172 sums of the two relaxation energies to 0.3% of their mean in the wider gaps, and to 0.5% in the narrower. In one more it ended in another electronic state, and was 55% higher. A barrier that rests on an extended curve is rough. Searching 61 defects again, with three times the random moves, found a lower state at 7 of their 183 stable charges (4%).", "definitions": "Q is the mass-weighted distance along the straight line from the higher charge's minimum (x = 0) to the lower's (x = 1). A charge's relaxation energy is its energy at the other's structure above its own minimum. Its phonon energy is from the cell's curvature along Q about that minimum, and its Huang–Rhys factor counts the phonons in its relaxation. A barrier on the curves is the least classical energy at which the two states meet, with the carrier at its band's edge. Tunnelling or a crossing off the line can make a real activation energy far lower, and a repulsive centre's field adds to it. Marcus's is (released − λ)²/4λ, for the mean relaxation energy λ, where the two are within twofold. A capture is inverted if it releases more than the final charge's relaxation energy. Light's energies are vertical ones, between the level and that band's edge. They're given where they lie in the gap and both charges keep the carrier on the defect, and don't show that it glows. A width is at half height, for a Gaussian. It takes one vibration along the line for all those in the cell, and so is narrower than they would give wherever soft and stiff ones both take part. A cross-section is for direct capture by many phonons alone, into one final structure, and is the coefficient over √(3kT/m), with the density-of-states mass. It leaves out capture through excited or hydrogen-like states, other vibrations, Auger capture and light, so a real one can be far larger. The carrier is taken to be in its band, though many oxides trap holes by themselves. A host's atom between the sites, with an empty site beside it, has sometimes just swung aside by about 1 Å, with its bonds whole. A small v is a vacancy.", "notes_with_values_in_HSE06_unless_they_name_another_method": ["In this host HSE06 traps a hole with no defect, about 0.35 eV from its band's edge. So a defect binds one only by as much as its level is deeper than that.", "Some of these results are doubtful; see the notes after them."], "band_gap_eV": {"HSE06": 5.62, "DD-r²SCAN": 6.33, "HISS": 6.49, "r²SCAN": 4.47}, "level_above_valence_band_eV": {"HSE06": 3.9, "DD-r²SCAN": 4.19, "HISS": 4.11, "r²SCAN": 3.47}, "distance_between_the_minima_u½Å": {"HSE06": 2.11, "DD-r²SCAN": 2.15, "HISS": 2.18, "r²SCAN": 1.96}, "longest_move_of_an_atom_Å": {"HSE06": 0.16, "DD-r²SCAN": 0.17, "HISS": 0.17, "r²SCAN": 0.14}, "part_of_each_relaxation_energy_from_ions_beyond_the_cell_eV": 0.29, "states": [{"charge": -1, "net_spin_μB": 0, "structure_in_HSE06": "One Al lies on a 7-fold site of Hf, with 6 O at 1.87 to 2.27 Å. One Ti lies on a 7-fold site of Hf, with 6 O at 1.85 to 2.22 Å. Those two atoms are 3.70 Å apart.", "relaxation_energy_eV": {"HSE06": 1.15, "DD-r²SCAN": 1.18, "HISS": 1.26, "r²SCAN": 1.01}, "phonon_energy_meV": {"HSE06": 43, "DD-r²SCAN": 43, "HISS": 44, "r²SCAN": 42}, "Huang_Rhys_factor": {"HSE06": 23.0, "DD-r²SCAN": 24.0, "HISS": 25.0, "r²SCAN": 21.0}}, {"charge": -2, "net_spin_μB": 1, "structure_in_HSE06": "One Al lies on a 7-fold site of Hf, with 6 O at 1.90 to 2.10 Å. One Ti lies on a 7-fold site of Hf, with 6 O at 1.98 to 2.19 Å. Those two atoms are 3.61 Å apart.", "relaxation_energy_eV": {"HSE06": 1.19, "DD-r²SCAN": 1.23, "HISS": 1.35, "r²SCAN": 0.94}, "phonon_energy_meV": {"HSE06": 41, "DD-r²SCAN": 42, "HISS": 43, "r²SCAN": 40}, "Huang_Rhys_factor": {"HSE06": 25.0, "DD-r²SCAN": 26.0, "HISS": 28.0, "r²SCAN": 20.0}}], "electron_capture": {"reaction": "Al_Hf–Ti_Hf(-1) + e⁻ → Al_Hf–Ti_Hf(-2)", "centre": "repulsive", "energy_released_eV": {"HSE06": 1.71, "DD-r²SCAN": 2.14, "HISS": 2.38, "r²SCAN": 1.0}, "barrier_rests_on_an_extended_curve_in": "HSE06, DD-r²SCAN, HISS and r²SCAN", "barrier_on_the_curves_eV": {"HSE06": 0.06, "r²SCAN": 0.0}, "Marcus's_barrier_eV": {"HSE06": 0.06, "DD-r²SCAN": 0.18, "HISS": 0.22, "r²SCAN": 0.0}, "emitted_light_eV": {"HSE06": 0.53, "DD-r²SCAN": 0.91, "HISS": 1.04, "r²SCAN": 0.06}, "absorbed_light_that_frees_the_carrier_eV": {"HSE06": 2.86, "DD-r²SCAN": 3.32, "HISS": 3.64, "r²SCAN": 2.01}, "doubts_on_the_cross_section": "With the coupling at Al_Hf–Ti_Hf(-1) instead, HSE06 gives 1.2e-18 cm², though that coupling may be another orbital's.", "direct_multiphonon_cross_section_at_300_K_cm²": {"HSE06": 4.5e-16, "DD-r²SCAN": 3.3e-17, "HISS": 1.5e-17, "r²SCAN": 1.7e-15}, "its_range_among_the_hybrids_in_decades": 1.5, "in_HSE06": {"coupling_eV_per_u½Å": 0.1, "coupling_taken_at": "Al_Hf–Ti_Hf(-2)", "Sommerfeld_factor_at_300_K": 0.015, "coefficient_at_300_K_cm³_per_s": 3.9e-09, "cross_section_cm²": {"150 K": 1e-16, "450 K": 9.5e-16}, "its_activation_energy_near_300_K_eV": 0.05}}, "hole_capture": {"reaction": "Al_Hf–Ti_Hf(-2) + h⁺ → Al_Hf–Ti_Hf(-1)", "centre": "attractive", "energy_released_eV": {"HSE06": 3.9, "DD-r²SCAN": 4.19, "HISS": 4.11, "r²SCAN": 3.47}, "barrier_on_the_curves_eV": {"DD-r²SCAN": "over 2.5"}, "Marcus's_barrier_eV": {"HSE06": 1.6, "DD-r²SCAN": 1.85, "HISS": 1.51, "r²SCAN": 1.59}, "emitted_light_eV": {"HSE06": 2.76, "DD-r²SCAN": 3.01, "HISS": 2.85, "r²SCAN": 2.46}, "its_width_at_0_K_eV": {"HSE06": 0.55, "DD-r²SCAN": 0.55, "HISS": 0.57, "r²SCAN": 0.52}, "absorbed_light_that_frees_the_carrier_eV": {"HSE06": 5.09, "DD-r²SCAN": 5.42, "HISS": 5.46, "r²SCAN": 4.41}, "doubts_on_the_cross_section": "In HSE06 the capture releases over three times its relaxation energy, where one vibration gives far too little, and other routes usually take over. An attractive centre often captures much faster through its hydrogen-like states.", "direct_multiphonon_cross_section_at_300_K_cm²": {"HSE06": "under 1e-24", "DD-r²SCAN": "under 1e-24", "HISS": "under 1e-24", "r²SCAN": "under 1e-24"}, "in_HSE06": {"coupling_eV_per_u½Å": 0.024, "coupling_taken_at": "Al_Hf–Ti_Hf(-2)", "Sommerfeld_factor_at_300_K": 18.0}}, "agreement_between_methods": {"the_level_lies": {"in the gap's upper half": "HSE06, DD-r²SCAN, HISS and r²SCAN"}, "the_lower_barrier_on_the_curves_is": {"the electron's": "HSE06, DD-r²SCAN, HISS and r²SCAN"}, "the_electron's_capture_is": {"inverted": "HSE06, DD-r²SCAN, HISS and r²SCAN"}, "the_hole's_capture_is": {"inverted": "HSE06, DD-r²SCAN, HISS and r²SCAN"}, "range_of_λ_among_the_hybrids_as_percent_of_its_mean": 11}, "atoms_in_HSE06": {"orbital_that_takes_the_carrier": "By Löwdin's projections at x = 0.5 and one k-point, which can make like atoms differ, it has 83% on Ti1 (mostly d), and 1% on the half of the atoms that is furthest from the defect.", "bonds_and_near_distances_that_change_most_Å_from_-1_to_-2": ["O1–Ti1 1.846 → 2.069", "Zr1–O1 2.276 → 2.094", "O7–Al1 2.270 → 2.105", "Hf2–O1 2.273 → 2.133", "O8–Hf1 2.433 → 2.308", "O7–Ti1 2.002 → 2.120"], "columns": "atom | place at x = 0, in Å from the defect's middle | move to x = 1, in Å | moments at x = 0 and 1, in μB | Bader charges likewise", "nearest_atoms": ["Al1 | -1.30 1.31 -0.01 | 0.04 -0.04 0.04 | 0.00 0.00 | 2.59 2.59", "Ti1 | 1.30 -1.31 0.01 | 0.02 0.07 0.01 | 0.00 0.87 | 2.43 2.10", "O1 | 0.33 -2.66 -0.80 | -0.05 -0.14 -0.05 | 0.00 0.02 | -1.30 -1.38", "O2 | -0.79 0.17 -1.41 | 0.05 -0.04 0.01 | 0.00 0.00 | -1.44 -1.44", "O3 | -2.32 2.71 -0.80 | 0.02 -0.01 0.01 | 0.00 0.00 | -1.48 -1.47", "O4 | -0.90 2.12 1.66 | -0.01 0.05 0.02 | 0.00 0.00 | -1.46 -1.46", "O5 | 1.75 -2.22 1.65 | 0.00 0.01 0.06 | 0.00 0.00 | -1.31 -1.35", "O6 | 0.26 2.24 -0.78 | 0.02 -0.01 0.01 | 0.00 0.00 | -1.43 -1.44", "O7 | -0.05 -0.25 1.04 | -0.10 0.10 0.05 | 0.00 0.02 | -1.37 -1.42", "O8 | 2.05 0.02 -1.28 | 0.10 0.07 -0.02 | 0.00 0.00 | -1.36 -1.40", "O9 | -2.69 0.22 0.97 | -0.05 0.02 0.02 | 0.00 0.00 | -1.46 -1.45", "O10 | 2.94 -2.22 -0.78 | 0.00 -0.06 -0.10 | 0.00 0.02 | -1.34 -1.36", "O11 | 2.52 0.12 1.19 | -0.03 0.05 0.03 | 0.00 0.02 | -1.37 -1.37", "Hf1 | 3.82 1.17 -0.07 | -0.02 -0.02 -0.02 | 0.00 0.00 | 2.77 2.77", "Zr1 | 0.86 -3.86 -2.66 | -0.02 0.04 0.06 | 0.00 0.01 | 2.73 2.73", "Hf2 | -1.45 -3.86 -0.06 | 0.04 0.01 -0.03 | 0.00 0.00 | 2.77 2.76"]}, "curves_in_HSE06": {"columns": "x | Q in u½Å | the cell's energy in eV above its own minimum, of Al_Hf–Ti_Hf(-1) | of Al_Hf–Ti_Hf(-2). Brackets mark a point that the curve leaves out, as one charge's electrons are changing their state there or before it, and a dash one that wasn't obtained.", "points": ["-1.40 | -2.96 | 2.638 | –", "-1.07 | -2.27 | 1.432 | –", "-0.74 | -1.56 | 0.629 | (2.455)", "-0.39 | -0.82 | 0.160 | (1.694)", "0.00 | 0.00 | 0.000 | (0.899)", "0.25 | 0.53 | 0.060 | 0.520", "0.50 | 1.06 | 0.230 | 0.232", "0.75 | 1.59 | 0.500 | 0.058", "1.00 | 2.11 | 0.863 | 0.000", "1.39 | 2.94 | 1.606 | 0.139", "1.81 | 3.82 | 2.653 | 0.604", "2.23 | 4.70 | 3.973 | 1.411", "2.65 | 5.60 | 5.634 | 2.618"]}, "host_crystal": {"primitive_cell_Å": ["0.0000 5.0511 0.0000", "-0.0077 0.0000 5.0781", "5.2654 0.0000 -0.0080"], "supercell_matrix": [[-2, 1, -1], [1, -2, -1], [-1, -2, 1]], "nearest_image_Å": 12.5, "means_over_directions_in_r²SCAN": {"optical_permittivity": 4.88, "static_permittivity": 23.6, "mean_longitudinal_optical_phonon_meV": 83}, "masses_of_one_band_and_valley_in_HSE06": {"electron": {"density_of_states": 1.8, "harmonic_mean": 1.8}, "hole": {"density_of_states": 2.5, "harmonic_mean": 1.7}}}, "notes_on_the_results": {"notes_with_values_in_HSE06_unless_they_name_another_method": ["This Al_Hf–Ti_Hf(-1) lies 0.02 eV above the lowest that was found at that charge. The level between the two charges' lowest states is at 3.93 eV from the valence band's edge.", "In HSE06, DD-r²SCAN, HISS and r²SCAN the carrier changes its orbital on the defect between the minima. The curves keep to one orbital, so barriers beyond that change are less sure."]}, "run_times": ["HSE06 relaxation and search for lower electronic states in our DFT code, 3 runs (144 atoms): 32 to 47 s each on one H100.", "HSE06 in our DFT code: both charges' relaxations, the points of both curves, and the searches for lower electronic states (144 atoms): 268 s on one H100.", "HSE06 relaxation of the perfect supercell, and band edges in the primitive cell, in our DFT code (144 atoms): 24 s on one H200.", "HSE06 electron–phonon couplings with the band edges in our DFT code (144 atoms): 186 s on one H100.", "DD-r²SCAN in our DFT code: both charges' relaxations, the points of both curves, and the searches for lower electronic states (144 atoms): 343 s on one H100.", "DD-r²SCAN relaxation of the perfect supercell, and band edges in the primitive cell, in our DFT code (144 atoms): 24 s on one H200.", "HISS in our DFT code: both charges' relaxations, the points of both curves, and the searches for lower electronic states (144 atoms): 369 s on one H100.", "HISS relaxation of the perfect supercell, and band edges in the primitive cell, in our DFT code (144 atoms): 34 s on one H200.", "r²SCAN in our DFT code: both charges' relaxations, the points of both curves, and the searches for lower electronic states (144 atoms): 1,251 s on 32 vCPUs (AMD EPYC 9755).", "r²SCAN relaxation of the perfect supercell, and band edges in the primitive cell, in our DFT code (144 atoms): 17 s on 32 vCPUs (AMD EPYC)."]}